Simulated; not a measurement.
{"formula": "Zr6Ir7Al16", "space_group": "Fm-3m", "property": "a calculation that gave no result", "of": {"calculation": "a search for hops in a learned potential", "settings": {"ion": "Al", "by": "vacancy"}}, "method": {"name": "a search for hops in a learned potential, for the crystal as relaxed in r²SCAN", "program": "UPET 0.3.1, and the DFT code"}, "caution": "The crystal's structure or ground state is in some doubt; see the notes after the results.", "structure": {"cell": {"a": 12.288}, "sites": [["Zr", "24e", 0.3107, 0, 0], ["Ir", "4a", 0, 0, 0], ["Ir", "24d", 0, 0.25, 0.25], ["Al", "32f", 0.1198, 0.1198, 0.1198], ["Al", "32f", 0.3364, 0.3364, 0.3364]], "relaxed_in": "r²SCAN", "starting_structure": "a calculated one from the Materials Project"}, "ground_state": {"method": "r²SCAN", "program": "dft", "energy_above_hull_meV_per_atom": 0, "magnetic_order": "antiferromagnetic", "kind_of_order_is_decided_in_this_method": false}, "notes_on_the_results": {"notes": ["No barrier is given for Al by vacancies, since the lowest path that was found between Al's own sites needs a hop of 2.94 Å, while Ir's lie 2.51 Å from them, so that a cycle of jumps through those, which isn't tried, may be lower. So DFT had no sound path to calculate. The search ran in the learned potential PET-OMat, in a supercell of 116 atoms that repeats every 12.3 Å, with the crystal's lattice held. The vacancy and its saddles were then relaxed again in a cell of 232 atoms (17.4 Å), whose energies are given. The vacancy is lowest at Al2. It is 0.29 eV higher at Al1. Energies are counted from the vacancy's lowest form. The vacancy's lowest hops are one from Al1 to Al1, of 2.94 Å along ⟨100⟩, with its saddle at 1.21 eV; one from Al2 to Al1, of 2.77 Å, at 1.48 eV; one from Al2 to Al2, of 3.00 Å along ⟨110⟩, at 2.12 eV. Of 5 candidate hops, 3 were followed to a saddle. As the potential relaxes them, without DFT, the hops that it followed to a saddle cross the crystal in all three directions at 1.48 eV, which fails a check and may be far off. That figure doesn't count as a value. Every barrier, place, length and energy here, but the perfect crystal's, comes from structures that the learned potential relaxed and DFT didn't. Within one search, any second potential only recalculates the energies, with no atom moved, and its figures aren't given here.", "The remaining notes are on the crystal's structure and ground state.", "The magnetic order is undecided, since the lowest states are too close to rank with confidence. DFT often gives a metal weak moments that the real one lacks, so this one's may not be real."]}, "run_times": {"this_calculation": ["The learned potential PET-OMat, relaxations and nudged elastic bands for a vacancy's hops, then single points of the smaller cell in MACE-MPA-0 (115 atoms, at least 3 paths, minima and saddles relaxed again with 231 atoms): 7.3 min on 16 vCPUs (AMD EPYC)."]}}